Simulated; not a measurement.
{"formula": "Fe3O4", "space_group": "Fd-3m", "property": "relaxed structure and ground state", "method": {"name": "BEEF-vdW", "program": "VASP 6.6.1", "in_general": "The crystal is relaxed with density functional theory in VASP, a plane-wave PAW code, using BEEF-vdW, a nonlocal van der Waals functional that was trained on molecules, solids and surfaces, with spin. DFT starts from a learned potential's guess (PET-MAD or PET-OMat) where that lies near the starting structure, and from the starting structure too where the guess goes far. A few collinear magnetic orders are tried wherever a moment survives, and the relaxation keeps the starting symmetry unless such an order lowers it. All this is at 0 K, for perfectly ordered crystals, without zero-point energy, spin–orbit coupling or a Hubbard U. VASP gives the energies, forces and stresses, and our own optimiser moves the atoms and the cell, with the stress corrected for the finite cutoff.", "caveats": ["The ground state's runs didn't search the filling of the open d or f shell, so a state of lower energy, perhaps with a gap, may have been missed."]}, "values": {"volume_Å3_per_atom": 10.78, "density_g_per_cm3": 5.1, "formation_energy_eV_per_atom": -1.319, "band_gap_eV": 0.0, "magnetic_order": "ferrimagnetic", "net_spin_moment_μB_per_formula_unit": 4.0, "largest_atomic_spin_moment_μB": 3.49}, "structure": {"origin_choice": 2, "cell": {"a": 8.451}, "sites": [["Fe", "8a", 0.125, 0.125, 0.125], ["Fe", "16d", 0.5, 0.5, 0.5], ["O", "32e", 0.2546, 0.2546, 0.2546]], "relaxed_in": "BEEF-vdW", "starting_structure": "a measured one from the Crystallography Open Database", "before_relaxation": {"space_group": "Fd-3m", "origin_choice": 2, "cell": {"a": 8.395}, "sites": [["Fe", "8a", 0.125, 0.125, 0.125], ["Fe", "16d", 0.5, 0.5, 0.5], ["O", "32e", 0.2546, 0.2546, 0.2546]]}}, "measured": ["Measured at 293 K: a = 8.395 Å (Gatta et al., Physics and Chemistry of Minerals, 2007; COD 9010939). The relaxed volume is 2.0% larger. In the measured cell, the relaxed fractional coordinates put every atom within 0.01 Å of its measured place."], "notes_on_the_results": {"notes": ["Relaxed Fe₃O₄: space group Fd-3m, 14 atoms in the primitive cell, 10.78 Å³ per atom, 5.10 g/cm³", "Neighbours: Fe1 has 4 O at 1.90 Å [FeO₄ tetrahedron]. Fe2 has 6 O at 2.07 Å [FeO₆ octahedron]. O has 4 Fe (1 at 1.90 and 3 at 2.07 Å). The shortest Fe–Fe distance is 2.99 Å.", "Formation energy: −1.319 eV per atom, from ferromagnetic bcc Fe (space group Im-3m) and O₂ molecules.", "Magnetism: ferrimagnetic, with a net moment of 4.00 μB per formula unit (μ₀M = 0.618 T). Spins are parallel out to 2.99 Å, and opposed in all of the Fe1–Fe2 pairs at 3.50 Å and in none of the Fe1–Fe1 pairs at 3.66 Å. The moments within atomic spheres, whose radii are about 0.4 of each atom's shortest bond and so grow with it, are Fe1 −3.34, Fe2 3.49, O 0.08 μB.", "This is the lowest state found from 11 collinear starts. On the structure relaxed from parallel spins, rougher runs with fewer k-points give the states these energies in meV per Fe, by the share of pairs that are opposed: this order (none of Fe2–Fe2 at 3.03 Å and all of Fe1–Fe2 at 3.56 Å), −308; half of Fe2–Fe2 at 3.03 Å and 3/4 of Fe1–Fe2 at 3.56 Å, −216; none of Fe2–Fe2 at 3.03 Å and half of Fe1–Fe2 at 3.56 Å, −171; parallel, 0. With each relaxed and with the full k-points, this state lies 341 meV per Fe below parallel spins. The list leaves out further states, from −157 up.", "Band gap (BEEF-vdW): none, so it is a metal. The density of states at the Fermi level, averaged over about 0.1 eV, is 0.51 per eV per atom. Its spin polarisation is 100%, in favour of the minority spin. It is a half-metal: the majority spin has a gap of 0.87 eV, with the Fermi level 0.54 eV above the gap's lower edge."]}, "run_times": {"this_calculation": ["VASP, BEEF-vdW single point, 14 runs (14 atoms): from 37 s (5×5×5 k-mesh, light settings) to 4.0 min (7×7×7 k-mesh, spin-polarised) on 16 vCPUs, summing to 28 min.", "VASP, BEEF-vdW single point, 2 runs (28 atoms, spin-polarised, light settings): 2.8 min (64 k-points) and 4.4 min (54 k-points) on 32 vCPUs.", "The learned potential PET-OMat, finite-difference Hessian to precondition DFT's relaxation, 2 runs (14 atoms): 8 to 12 s each on 4 vCPUs (AMD EPYC).", "VASP, BEEF-vdW relaxation, 2 runs (14 atoms, 5×5×5 k-mesh, spin-polarised): 5.7 min (5 steps) and 7.4 min (4 steps) on 16 vCPUs.", "VASP, BEEF-vdW single point with band energies (14 atoms, 7×7×7 k-mesh, bands at 49 k-points, spin-polarised): 9.8 min on 16 vCPUs (AMD EPYC).", "Together these used 17 vCPU-hours."]}}